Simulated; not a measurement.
{"formula": "La6BiSb5", "space_group": "C2/m", "property": "Mössbauer parameters", "of": {"nucleus": "121Sb"}, "method": {"name": "r²SCAN+rVV10", "program": "dft", "known_error": "In our tests its isomer shifts missed 16 measured ones by 0.5 mm/s on average, and its quadrupole couplings missed 83 measured ones of various elements, three of them Sb's, by 10% in the median."}, "notes": ["The parameters are for atoms at rest. Velocities are for the γ ray of 37.13 keV. The coupling is eQVzz, for the ground level's tabulated quadrupole moment Q of −543 mb (Stone, IAEA, INDC(NDS)-0833, 2021). A site's number counts its element's sites in the structure's order.", "The isomer shift is against InSb, from the density at the nucleus by a straight line that is fitted to the measured shifts of 16 sites. In our tests that line put InSb itself at +0.47 mm/s, and not at zero. How well it ranks similar crystals hasn't been tested.", "Spin–orbit coupling is left out, which can move the gradients at and beside Bi and Sb. In our tests it moved some heavy elements' by next to nothing, and Bi's in Bi₂Se₃ by over half."], "caution": "Some of these results are doubtful; see the notes after them.", "structure": {"cell": {"a": 8.019, "b": 13.885, "c": 8.019, "beta": 109.45}, "sites": [["La", "4i", 0.2522, 0, 0.7488], ["La", "8j", 0.2482, 0.332, 0.7485], ["Bi", "2a", 0, 0, 0], ["Sb", "2d", 0, 0.5, 0.5], ["Sb", "4g", 0, 0.3332, 0], ["Sb", "4h", 0, 0.1659, 0.5]], "relaxed_in": "r²SCAN+rVV10", "starting_structure": "a calculated one from the Alexandria database"}, "values": {"sites": {"Sb1": {"isomer_shift_mm_per_s": 1.06, "quadrupole_coupling_mm_per_s": 0.27, "Vzz_1e21_V_per_m2": -0.6, "asymmetry": 0.36, "Vzz_axis": "towards a neighbouring La"}, "Sb2": {"isomer_shift_mm_per_s": 1.06, "quadrupole_coupling_mm_per_s": -0.06, "Vzz_1e21_V_per_m2": 0.134, "asymmetry": 0.06, "Vzz_axis": "at 53° to its shortest bond (to La)"}, "Sb3": {"isomer_shift_mm_per_s": 1.06, "quadrupole_coupling_mm_per_s": -0.13, "Vzz_1e21_V_per_m2": 0.3, "asymmetry": 0.06, "Vzz_axis": "towards a neighbouring La"}}, "mean_isomer_shift_mm_per_s": 1.06}, "ground_state": {"method": "r²SCAN+rVV10", "program": "dft", "energy_above_hull_meV_per_atom": 0, "magnetic_order": "none"}, "notes_on_the_results": {"notes": ["At Sb2, a coarser mesh of k-points changes the quadrupole coupling by 0.01 mm/s.", "At Sb3, a coarser mesh of k-points changes the quadrupole coupling by 0.01 mm/s.", "By Löwdin's projections, Sb1's valence shell holds 1.55 s and 3.93 p electrons, of which the p orbital along the axis of Vzz holds 1.31 electrons, and the two across it 1.31 each on average; Sb2's valence shell holds 1.55 s and 3.93 p electrons, of which the p orbital along the axis of Vzz holds 1.31 electrons, and the two across it 1.31 each on average; Sb3's valence shell holds 1.55 s and 3.93 p electrons, of which the p orbital along the axis of Vzz holds 1.31 electrons, and the two across it 1.31 each on average. These counts move charge from anions to cations, so they compare only between sites with like neighbours, and to about 0.03 electron. In our tests an imbalance of under 0.2 electron followed the gradient poorly. In a few test crystals an s electron was worth about −19 mm/s of shift, and a p electron +1.", "The remaining notes are on the crystal's structure and ground state.", "Spin–orbit coupling takes the ground state's density of states at the Fermi level from 0.07 to 0.11 per eV per atom."]}, "run_times": {"this_property": ["r²SCAN+rVV10 single point with electric field gradients, 2 runs (12 atoms): 20 s (6×6×6 k-mesh) and 48 s (8×8×8 k-mesh) on 16 vCPUs (AMD EPYC).", "r²SCAN+rVV10 single point (12 atoms, 6×6×6 k-mesh): 35 s on 16 vCPUs (AMD EPYC).", "Together these used 27 vCPU-minutes."]}}